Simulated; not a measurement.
{"formula": "Sc2MgO", "space_group": "R3m", "property": "magnetic ground state among collinear orders", "method": {"name": "r²SCAN", "program": "dft", "known_error": "On metals with no moment on V to Ni or in an f shell in our tests, it told rightly whether a magnet has a net moment or is an antiferromagnet in 4 of 7, gave moments to 7 of 18 that have no magnetic order, and made weak magnets' moments several times too large. Its competing phases and elements may have used any of our builds. Put on one zero, their energies agreed within 0.13 meV per atom in nine of ten, but about one magnetic run in fifty ended in another state."}, "notes": ["The moments are spins alone, and a site's is that within a sphere whose radius is about 0.4 of its atom's shortest bond.", "A label such as Sc1 counts that element's sites, in the structure's order."], "caution": "Some of these results are doubtful; see the notes after them.", "values": {"magnetic_order": "antiferromagnetic", "kind_of_order_is_decided_in_this_method": true, "net_moment_μB_per_formula_unit": 0.0, "site_moments_μB": {"Sc1": [0.09, -0.09], "Sc2": [0.19, -0.19]}, "list_of_orders": [{"order": "the ground state's order (spins opposed in all of the Sc2–Sc2 pairs at 7.98 Å)", "energy_meV_per_magnetic_atom": -5.6}, {"order": "parallel spins", "energy_meV_per_magnetic_atom": 0}, {"order": "no moments", "energy_meV_per_magnetic_atom": 9.5}]}, "structure": {"cell": {"a": 3.216, "c": 23.285}, "sites": [["Sc", "3a", 0, 0, 0], ["Sc", "3a", 0, 0, 0.2289], ["Mg", "3a", 0, 0, 0.4462], ["O", "3a", 0, 0, 0.6154]], "relaxed_in": "r²SCAN", "starting_structure": "a calculated one from the Alexandria database"}, "ground_state": {"method": "r²SCAN", "program": "dft", "energy_above_hull_meV_per_atom": 92}, "notes_on_the_results": {"notes": ["By their coarse meshes of k-points, the list's energies can be several meV off.", "Another structure of this formula, one from Alexandria in space group R-3m, lies 32 meV per atom below the crystal.", "Spins are parallel out to 6.43 Å, and opposed in all of the Sc2–Sc2 pairs at 7.98 Å and in none at 8.51 Å. The spins form alternating (001) layers, 7.8 Å apart. DFT often gives a metal weak moments that the real one lacks, so this one's may not be real.", "This is the lowest state found from six collinear starts. The list's distances and energies, per magnetic atom, are from rougher runs with fewer k-points, on the structure relaxed from parallel spins. With the full k-points, and relaxed only where that promised a gain, this state lies 5.1 meV per magnetic atom below parallel spins. Relaxing this order promised next to no gain, so its structure is the one to which the parallel start relaxed. The atoms that count as magnetic here are half of the Sc."]}}